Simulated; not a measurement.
{"formula": "Sc4Ag3In2", "space_group": "C2/m", "property": "plasma frequency and Fermi velocity", "method": {"name": "r²SCAN", "program": "The DFT code and BoltzTraP2 26.3.1", "known_error": "In our tests on 28 metals, its plasma frequencies missed the measured ones by 13% in the median and were mostly too high, most of all in the magnets Fe and FeSn, at 1.7 and 2.6 times the measured."}, "notes": ["BoltzTraP2 interpolated the bands from 2430 irreducible k-points. The sums over the Fermi surface are at 300 K, without spin–orbit coupling. The plasma frequency is Drude's, unscreened. All electrons are taken to have one mean free path λ, which isn't calculated. Correlations that make electrons heavier are left out."], "values": {"plasma_frequency_eV": 2.68, "rms_fermi_velocity_1e5_m_per_s": 3.21, "resistivity_times_mean_free_path_1e-16_ohm_m2": 23.5, "lowest_plasma_frequency_eV": 2.4, "highest_plasma_frequency_eV": 2.89, "resistivity_times_mean_free_path_along_best_axis_1e-16_ohm_m2": 21.3, "resistivity_times_mean_free_path_along_worst_axis_1e-16_ohm_m2": 28.7}, "structure": {"cell": {"a": 9.643, "b": 4.554, "c": 8.974, "beta": 110.38}, "sites": [["Sc", "4i", 0.0336, 0, 0.3419], ["Sc", "4i", 0.3445, 0, 0.1131], ["Ag", "2a", 0, 0, 0], ["Ag", "4i", 0.3495, 0, 0.4416], ["In", "4i", 0.3047, 0, 0.7552]], "relaxed_in": "r²SCAN", "starting_structure": "a calculated one from the Alexandria database"}, "ground_state": {"method": "r²SCAN", "program": "dft", "energy_above_hull_meV_per_atom": 80, "magnetic_order": "none"}, "notes_on_the_results": {"notes": ["The plasma frequency is 2.89 eV at 12° from [10−1], 2.73 along b and 2.40 at 7° from [101], with a root mean square of 2.68. On their own k-mesh, these sums have 0.55 states per eV and atom at the Fermi level.", "The resistivity times λ is 21.3 × 10⁻¹⁶ Ω m² at 14° from [10−1], 21.8 along b and 28.7 at 10° from [101], with a harmonic mean of 23.5."]}, "run_times": {"this_property": ["r²SCAN single point with band energies, 8 runs (9 atoms, 240 k-points): from 9 s (bands at 116 k-points) to 33 s (bands at 1,215 k-points) on 16 vCPUs, summing to 2.7 min.", "BoltzTraP2, band interpolation and Boltzmann transport, 4 runs (9 atoms, 7 bands): from 4 s (116 irreducible k-points) to 35 s (2,430 irreducible k-points) on 4 vCPUs (AMD EPYC), summing to 52 s.", "Together these used 47 vCPU-minutes."]}}